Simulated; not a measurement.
{"formula": "K3La2CeS6", "space_group": "C2/m", "property": "Bader charges", "method": {"name": "r²SCAN+rVV10, with Bader's analysis of the density", "program": "our DFT code", "known_error": "In our tests on over 100 crystals, our DFT code's and VASP's mean charges of an element differed by 0.01 e in the median, and by about 0.3 e at most, in perchlorates, where our DFT code's match a calculation with all the electrons."}, "notes": ["A Bader charge is not an oxidation state: in a salt it's usually smaller, and in an alloy it also counts how the atoms share the space.", "Our own script averages the atoms' charges, and gives any maximum of the density on a bond between two like atoms of a non-metal or metalloid to those atoms.", "The remaining notes are on the crystal's structure and ground state.", "r²SCAN leaves the 4f electron of trivalent Ce at the Fermi level, which can make an insulator a metal. A partly filled 4f shell has several states in r²SCAN, and a calculation can end in one that is up to 0.1 eV per atom above the lowest.", "r²SCAN+rVV10 can choose the wrong magnetic order, or give one to a crystal that really has none."], "caution": "The crystal's structure or ground state is in some doubt; see the notes after the results.", "structure": {"cell": {"a": 7.369, "b": 12.765, "c": 7.659, "beta": 108.71}, "sites": [["K", "2a", 0, 0, 0], ["K", "4g", 0, 0.3334, 0], ["La", "4h", 0, 0.1667, 0.5], ["Ce", "2d", 0, 0.5, 0.5], ["S", "4i", 0.24, 0, 0.7113], ["S", "8j", 0.2357, 0.3347, 0.7115]], "relaxed_in": "r²SCAN+rVV10", "starting_structure": "a calculated one from the Alexandria database"}, "values": {"mean_charges_e": {"K": 0.81, "La": 1.92, "Ce": 1.89, "S": -1.36}, "mean_basin_volumes_Å3": {"K": 21.4, "La": 21.4, "Ce": 20.7, "S": 35.6}}, "ground_state": {"method": "r²SCAN+rVV10", "program": "our DFT code", "energy_above_hull_meV_per_atom": 0, "magnetic_order": "ferromagnetic", "kind_of_order_is_decided_in_this_method": false}, "notes_on_the_results": {"notes": ["The remaining notes are on the crystal's structure and ground state.", "The magnetic order is undecided, since the lowest states are too close to rank with confidence. The spins lie 7.4 Å or more apart and hardly couple, so they would be paramagnetic at all but the lowest temperatures.", "Beside the open 4f shell of trivalent Ce, the gap in r²SCAN+rVV10 usually opens at the 4f levels, and one of this size was typically a third of HSE06's in our tests."]}, "run_times": {"this_property": ["Our DFT code, r²SCAN+rVV10 single point with Bader charges (12 atoms, 120 k-points, spin-polarised): 28 s on 16 vCPUs (AMD EPYC)."]}}